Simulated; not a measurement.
{"step": "Ru(acac)3* → Ru(CH3C(O)CC(CH3)O)(acac)2* + H*", "covered_by": "C2H5*, 7 in the cell, or 4.3 a nm²", "abbreviations": {"acac": "acetylacetonate, C5H7O2"}, "face": "RuAl(100)", "about": "Part of a network of reactions for the thermal atomic layer deposition of RuAl on itself. The slab was cut from the crystal at rev-vdW-DF2's lattice (a = 2.993 Å), and is 8.8 Å thick, with its lowest 57% of atoms held and Al outermost. In rev-vdW-DF2 it had the lowest surface energy of 8 endings of 5 low-index faces that aren't polar, each in its smallest cell, at chemical potentials midway between those of the film's equilibria with its two neighbouring solids. In rev-vdW-DF2's tests of this slab with Cl, CO and an adatom, a finer k-mesh than the energies' moved an energy of adsorption by up to 0.02 eV (0.9%), a wider cell (where the site was the same) by 0.02 eV (0.9%), and more held layers by 0.02 eV (1.2%), where the percentages are of those energies' mean size.", "method": "Plane-wave PAW DFT in our DFT code. rev-vdW-DF2 made the structures and vibrations, from starts that learned potentials proposed, and r²SCAN+rVV10, optB88-vdW and RPBE are single points on those structures. optB88-vdW is close kin to rev-vdW-DF2, so their agreement shows little. RPBE has no dispersion, so it binds large fragments too weakly, to the slab and to each other. A star marks what is adsorbed. Energies are electronic, with no zero-point energy unless they say so. PET-MAD ran with D3 dispersion. The slab is Al72Ru54, with its lowest 72 atoms held, in a cell of 1.61 nm² by 30 Å, with a dipole correction. Its k-mesh is 2×2 shifted for structures and 3×3 for energies, which are extrapolated from a Gaussian smearing of 0.2 eV. Each energy had a search for lower electronic states. rev-vdW-DF2's also tested for a magnet, and the other methods have spin only where it found one. In a bond or a structure the slab's atoms are marked (s) and the layer's (l), and z is from the slab's highest atom under the layer alone. Atoms count as bonded within 1.22 times the sum of their covalent radii plus 0.1 Å, and hollows of different stacking aren't told apart. Wavenumbers are with the slab held still, so by the reduced mass the stretch of a bond to one of its atoms is too low, by up to about half where that atom is much the lighter. The layer is held still too, so the stretch of a heavy atom's bond to one of its light atoms can be several times too low. The layer's copies are spectators, and whatever the equation names is added to them. Every structure has that same count, which stay whole on the slab but are arranged anew, and its energy is taken against the layer alone, as its own search arranged it, which needn't be the lowest way. What is added can squeeze the spectators into the rest of a small cell, which can cost more than on a wide face at this coverage. Only a metal atom that is added, bare or in a complex, may bond to spectators, and not if one of its ligands is their like. Any other bond to one counts as another species, and so as another step. Whether such a layer would form, or last at a process's temperature, isn't tested here. Each reactant and product is at its lowest found, in a cell of its own with the whole layer. But Ru(acac)3* was sought by landing the free molecule, so a lower form may lie behind a barrier. A path may pass through such a form, and the values still count from the given one.", "the_layer_alone_in_rev-vdW-DF2": {"copies_by_their_bonds": {"C to 1 Al": 7}}, "search": "The learned potential PET-MAD began 18 scans and 40 guesses with the bonds half made, tried tops in 112 further arrangements of the spectators, and refined the lowest. DFT tried 2 of its lowest paths, and a lower one may exist. Moves between sites, of the spectators too, are taken to be faster than the step.", "known_errors": ["Against 15 barriers of small molecules on Ru, Rh, Ir and NiAl, derived from measurements (three are those of functionals that match molecular beams, one of them RPBE), the mean absolute error was 0.41 eV (46% of the mean size) in rev-vdW-DF2, 0.50 (55%) in r²SCAN+rVV10, 0.35 (39%) in optB88-vdW and 0.16 (18%) in RPBE. On average rev-vdW-DF2 put the 7 from the gas 0.56 eV (77%) too low, the 5 splittings on the surface 0.29 eV (31%) too low and the 3 recombinations 0.28 eV (22%) too high. In rev-vdW-DF2, 29 differences between them of over 0.2 eV (0.87 on average) were 58% off, and 86% had the right sign. So rev-vdW-DF2 missed our pass mark (0.2 eV and 25%, with differences under 50% off and 85% right in sign). RPBE met it. Trends between faces are barely tested. No measured case had a halogen, a precursor or a large ligand, or was on Mo or a silicide.", "In all 26 whole reactions that were checked against tabulated enthalpies (of metal halides, carbonyls and RuO₄), all four methods put the way from the gaseous precursor to the film too far uphill, by a mean 1.6 to 1.9 eV a molecule (47% to 57% of the mean size). Their spread doesn't show this error, and how it's shared among the steps is unknown.", "That check is of clean faces. Among spectators only two values were checked, water's binding among O on Ru and CO's barrier to burning among O on Rh (with 0.44 of a layer, against the measured 0.5), and the mean absolute error was 0.18 eV (20% of the mean size) in rev-vdW-DF2, 0.33 (37%) in r²SCAN+rVV10, 0.18 (21%) in optB88-vdW and 0.27 (30%) in RPBE. These are too few for a pass.", "A lower arrangement may exist. A fragment that is no step's reactant has seldom had such a start.", "Of 161 random states and tops on covered faces, a search twice as long from another seed found one lower by over 0.1 eV for 29 (18%), by 1.12 eV at most, and only a higher one for 25. It found one for 1 of the 2 that had none.", "In 14 random cases with no spin in the narrower cells, VASP's r²SCAN+rVV10 gave the saddles' heights over their two ends within 0.008 eV of this program's on average (1.0% of their mean size), and 0.04 eV at worst."], "outcome": "The top is a saddle that was converged on DFT's forces, with a negative curvature along its mode. DFT relaxations from its two sides gave the structures before and after it. Those could stop at 0.05 eV/Å, so either may be a shelf and no true minimum.", "top_above_the_reactants_eV": {"covered": {"rev-vdW-DF2": 2.29, "r²SCAN+rVV10": 2.41, "optB88-vdW": 2.39}, "clean": {"r²SCAN+rVV10": 2.32, "optB88-vdW": 2.04, "RPBE": 3.02}}, "top_above_the_free_molecule_eV": {"covered": {"rev-vdW-DF2": 1.5, "r²SCAN+rVV10": 1.43, "optB88-vdW": 1.09, "RPBE": 6.37, "range": "5.28 eV, 203% of their mean size (0.41 eV without RPBE)", "signs": "agree"}, "clean": {"rev-vdW-DF2": -1.51, "r²SCAN+rVV10": -1.1, "optB88-vdW": -1.81, "RPBE": 2.16}}, "rise_of_the_top_from_the_clean_face_eV": {"rev-vdW-DF2": 3.01, "r²SCAN+rVV10": 2.53, "optB88-vdW": 2.91, "RPBE": 4.21, "range": "1.68 eV, 53% of their mean size (0.48 eV without RPBE)", "signs": "agree"}, "rates": {"about": "By transition-state theory, at kT/h over the highest in free energy of the top and the two sides, with no tunnelling, diffusion or count of equivalent paths. Where two fragments meet, a constant is per site, and is to be multiplied by both coverages. The adsorbate's atoms vibrate harmonically on a rigid slab, with imaginary modes and those under 50 cm⁻¹ raised to that, which understates the entropy of what is loosely bound. They leave out the layer's own vibrations and the entropy of its arrangements. The products apart have no energy here, so no rise to them is counted.", "°C": [200, 300, 400], "forward": {"rev-vdW-DF2_zero_point_change_to_the_top_eV": -0.19, "rev-vdW-DF2_prefactor_over_the_top_at_300_°C_per_s": "2.3e+13", "log10_rate_constant_per_s": {"rev-vdW-DF2": [-9.0, -5.1, -2.3], "r²SCAN+rVV10": [-10.4, -6.2, -3.2], "optB88-vdW": [-10.2, -6.0, -3.1], "RPBE": [-5.9, -2.5, -0.1], "range": [4.5, 3.7, 3.1], "range_without_RPBE": [1.4, 1.1, 0.9]}}, "from_the_gas": {"about": "Of an ideal gas that is trapped at every collision, and then either leaves or takes this step, on 15 sites a nm². It assumes a free way to where the path begins, which may be a ready hole in the layer, so the real chance may be orders of magnitude lower.", "collisions_per_site_and_s_at_10_Pa": [4000.0, 3700.0, 3400.0], "log10_chance_per_collision_if_the_way_in_is_free": {"rev-vdW-DF2": [-25.0, -22.4, -20.6], "r²SCAN+rVV10": [-24.3, -21.8, -20.1], "optB88-vdW": [-20.7, -18.9, -17.5], "RPBE": [-76.9, -65.3, -57.1], "range": [56.2, 46.4, 39.6], "range_without_RPBE": [4.3, 3.5, 3.1]}}}, "in_rev-vdW-DF2": {"apart": {"Ru(acac)3*": "O to 1 Al (×4)"}, "along_the_path": {"before": {"eV_against_the_top_on_the_structures_mesh": -2.24, "parting_C22–H23_Å": 1.09, "bonded": "O to 1 Al (×3); C to 1 Al"}, "top": {"eV_against_the_top_on_the_structures_mesh": 0.0, "parting_C22–H23_Å": 1.66, "bonded": "C to 1 Al (×3); O to 1 Al (×3); H to 1 Al"}, "after": {"eV_against_the_top_on_the_structures_mesh": -0.67, "parting_C22–H23_Å": 2.6, "bonded": "C to 1 Al (×3); O to 1 Al (×3); H to 1 Ru"}}, "at_the_top": {"bonds_to_the_slab_Å": {"C20–Al(s)": [2.23], "O21–Al(s)": [1.84], "C22–Al(s)": [2.46], "H23–Al(s)": [1.94], "C24–Al(s)": [2.06], "O29–Al(s)": [1.84]}, "own_bonds_Å": {"C2–C6": 1.51, "Ru1–O7": 2.0, "C6–O7": 1.28, "C6–C8": 1.41, "C8–C10": 1.4, "C10–C11": 1.51, "Ru1–O15": 1.97, "C10–O15": 1.29, "C16–C20": 1.5, "Ru1–O21": 2.17, "C20–O21": 1.45, "C20–C22": 1.39, "C22–C24": 1.43, "C24–C25": 1.53, "Ru1–O29": 2.06, "C24–O29": 1.48, "C30–C34": 1.5, "C34–O35": 1.27, "C34–C36": 1.41, "C36–C38": 1.38, "C38–C39": 1.49, "C38–O43": 1.33}, "bader_charge_e": -2.86, "bader_charges_e": {"Ru1": 1.36, "C2": 0.02, "C6": 0.73, "O7": -1.08, "C8": -0.06, "C10": 0.7, "C11": 0.02, "O15": -1.04, "C16": 0.03, "C20": 0.05, "O21": -1.23, "C22": -0.21, "C24": -0.1, "C25": 0.03, "O29": -1.22, "C30": 0.02, "C34": 0.77, "O35": -1.06, "C36": -0.02, "C38": 0.63, "C39": -0.02, "O43": -1.28}, "work_function_eV": {"the_layer_alone": 4.21, "with_it": 3.68}, "moment_of_the_cell_μB": 0.35, "wavenumbers_cm-1": "1310i 49 55 63 67 73 82 85 91 95 110 126 137 144 153 171 178 181 190 201 207 214 222 248 251 263 270 281 287 294 303 312 323 327 335 383 394 419 427 444 448 463 471 520 527 530 572 582 611 625 637 640 674 686 699 725 752 766 783 878 893 925 934 940 943 977 987 995 998 999 1009 1011 1014 1014 1017 1028 1039 1061 1174 1181 1182 1195 1249 1259 1334 1335 1340 1340 1344 1347 1355 1390 1395 1397 1406 1410 1413 1418 1418 1421 1426 1427 1428 1444 1456 1497 1502 1509 1548 2895 2924 2930 2941 2941 2942 2945 2982 2985 2995 2997 3001 3040 3040 3045 3052 3077 3083 3087 3100", "to_the_nearest_spectators_Å": ["H40–H(l) 1.88", "H42–H(l) 1.96", "H19–H(l) 1.96"]}}, "notes": ["In RPBE the reactant lies above the free molecule at this structure, so barriers and rates from that state mean little there."], "run_times": ["a search for a fragment's layers with the learned potential PET-MAD (252 atoms): 12,454 s on 16 vCPUs (Intel Xeon).", "anneals by molecular dynamics, and relaxations with a learned potential, and not DFT (175 atoms): 81 s on one shared H100.", "relaxations with a learned potential, and not DFT (175 atoms): 2 s on one shared H100.", "rev-vdW-DF2 relaxation of a slab in our DFT code, 4 runs (175 atoms): 168 to 831 s each on 16 vCPUs (AMD EPYC, Intel Xeon).", "rev-vdW-DF2 single point on a slab in our DFT code, with a search for lower electronic states, 3 runs (175 atoms): 78 to 1,079 s each on 16 vCPUs (AMD EPYC, Intel Xeon).", "a search for a fragment's poses with the learned potential PET-MAD (169 atoms): 2,971 s on 16 vCPUs (AMD EPYC).", "a search for a step's saddles with the learned potential PET-MAD, 2 runs (169 to 218 atoms): 2,125 to 9,213 s each on 16 vCPUs (AMD EPYC, Intel Xeon).", "a search with the learned potential PET-MAD, with no result as it ran out of memory: 1,998 s on 16 vCPUs (AMD EPYC).", "a search for a fragment's poses among spectators with the learned potential PET-MAD (218 atoms): 1,126 s on 32 vCPUs (AMD EPYC).", "rev-vdW-DF2 search for a saddle and its ends in our DFT code, with the learned potential PET-MAD choosing the steps (218 atoms): 3,829 s on 16 vCPUs (Intel Xeon).", "r²SCAN+rVV10 single point on a slab in our DFT code, with a search for lower electronic states (175 atoms): 404 s on 16 vCPUs (Intel Xeon).", "optB88-vdW single point on a slab in our DFT code, with a search for lower electronic states (175 atoms): 159 s on 16 vCPUs (AMD EPYC).", "RPBE single point on a slab in our DFT code, with a search for lower electronic states (175 atoms): 93 s on 16 vCPUs (AMD EPYC).", "rev-vdW-DF2 single point on a slab in our DFT code, with a search for lower electronic states (218 atoms): 379 s on 32 vCPUs (Intel Xeon).", "r²SCAN+rVV10 single point on a slab in our DFT code, with a search for lower electronic states (218 atoms): 461 s on 32 vCPUs (AMD EPYC).", "optB88-vdW single point on a slab in our DFT code, with a search for lower electronic states (218 atoms): 305 s on 32 vCPUs (AMD EPYC).", "RPBE single point on a slab in our DFT code, with a search for lower electronic states (218 atoms): 470 s on 32 vCPUs (Intel Xeon).", "rev-vdW-DF2 force constants of an adsorbate by finite differences in our DFT code, 8 runs (218 atoms): 1,949 to 7,949 s each on 16 vCPUs (AMD EPYC, Intel Xeon)."]}